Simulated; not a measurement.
{"formula": "Sn3W(PO4)6", "space_group": "R3", "property": "spin–orbit splittings at the band edges", "method": {"name": "r²SCAN with spin–orbit coupling", "program": "dft", "known_error": "In our tests on 11 semiconductors with no atom heavier than tellurium, r²SCAN's split-off energies were typically 5% under the measured ones (in Carrier and Wei, arXiv:cond-mat/0403409), while its gaps are usually too narrow, and its spin splittings have had only one test against measurement (Sakano et al., arXiv:1205.3005)."}, "notes": ["The bands, and so the gap, were made self-consistent with spin–orbit coupling, with no atom moved.", "Coordinates of k are in the reciprocal axes of the conventional cell.", "The remaining notes are on the crystal's structure and ground state.", "In a wide-gap oxide of Ti, V, Nb, Ta, Mo or W, the gap in r²SCAN is typically 0 to 15% below the measured edge of absorption, by our tests.", "With spin–orbit coupling a gap in r²SCAN is usually too narrow, so it needn't be nearer the real one than the gap without."], "caution": "The crystal's structure or ground state is in some doubt; see the notes after the results.", "structure": {"cell": {"a": 8.501, "c": 22.453}, "sites": [["Sn", "3a", 0, 0, 0], ["Sn", "3a", 0, 0, 0.2137], ["Sn", "3a", 0, 0, 0.5053], ["W", "3a", 0, 0, 0.7154], ["P", "9b", -0.0002, 0.2867, 0.6071], ["P", "9b", -0.0037, 0.7163, 0.109], ["O", "9b", -0.0048, 0.8177, 0.7645], ["O", "9b", 0.0059, 0.8085, 0.0507], ["O", "9b", 0.0722, 0.2209, 0.5569], ["O", "9b", 0.0875, 0.2263, 0.2647], ["O", "9b", 0.1878, 0.7441, 0.8271], ["O", "9b", 0.1775, 0.729, 0.1206], ["O", "9b", 0.128, 0.4875, 0.6158], ["O", "9b", 0.1526, 0.4826, 0.3321]], "relaxed_in": "r²SCAN", "starting_structure": "a calculated one from the Materials Project"}, "values": {"r²SCAN_gap_without_the_coupling_eV": 3.14, "r²SCAN_gap_with_the_coupling_eV": 3.01, "valence_top_at": "near k = (0, 0, 0.5)", "conduction_bottom_at": "near k = (0, 0.46, 1.17)", "valence_spin_splitting_meV": 7, "conduction_split_off_energy_eV": 0.48, "conduction_spin_splitting_meV": 10, "conduction_spin_splitting_coefficient_α_eV_Å": 0.09}, "ground_state": {"method": "r²SCAN", "program": "dft", "energy_above_hull_meV_per_atom": 5, "magnetic_order": "none"}, "notes_on_the_results": {"notes": ["Without the coupling, the conduction edge at the zone-boundary point k = (0, 0.5, 1) has three levels within 134 meV. With it, the second pair of levels there lies 77 meV higher than the first, and the third 528 meV higher. That fits one threefold level which the crystal field has split, with a split-off energy of 481 meV, though the levels' orbitals weren't examined.", "Without the coupling, the valence edge isn't a threefold level that lies clear of the other bands, so it gets no split-off energy.", "Spins at the valence edge: the band's two branches lie 6.6 meV apart. The edge lies 0.140 Å⁻¹ from Γ, where time reversal makes them meet, and 20 meV higher than the band there. That is more than the splitting, so the edge has been moved by something else, and no linear coefficient describes it. Close to Γ the band's branches part by 2αk, with α of 0.32 eV Å along [0 0 1] and next to nothing across it, which doesn't count as the edge's.", "Spins at the conduction edge: the band's two branches lie 9.9 meV apart. The edge lies 0.059 Å⁻¹ from the zone-boundary point k = (0, 0.5, 1), where time reversal makes them meet, and 2.1 meV lower than the band there. Near that point they part by 2αk, with a linear coefficient α of 0.09 eV Å roughly along [2 3 −2], under 0.05 roughly along [1 −3 −1], and next to nothing at right angles to both. The spins keep mostly to one axis, roughly along [1 1 0]. Their component along it makes up 97% of their squared length, with each direction of k weighted by its splitting squared. The points that are equivalent to it, or nearly, have other axes, and over them all the share is 46%. Rashba's pattern makes up 27% of the spins' squared length, with the same weights.", "The remaining notes are on the crystal's structure and ground state.", "The crystal's relaxation moved far from the starting structure."]}, "run_times": {"this_property": ["r²SCAN+SOC single point with band energies (34 atoms, 25 k-points, with a search for the band edges over many further k-points): 2.8 min on 16 vCPUs (Intel Xeon)."]}}